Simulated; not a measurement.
{"material": "amorphous SiO₂/largely crystalline HfO₂ with an oxide layer of 50% Ba and 50% Pa", "family": "dipole layers between amorphous silica and largely crystalline hafnia", "design": {"dopant": "Ba", "codopant": "Pa", "share": 50}, "added_cations_1e14_per_cm2": {"Ba": 3.63, "Pa": 3.63}, "method": "Learned potentials made this structure. NEP89 quenched the two films, and PET-MAD relaxed them, and then, with every mass set to 25 u, melted the middle of the stack at 5000 K, held it at 3200 K for 4.5 ps, cooled it to 1400 K in 9 ps and then to 100 K, and relaxed it. r²SCAN at 500 eV (PAW, Γ point, dipole correction) then relaxed it for up to 12 steps, towards 0.12 eV/Å. Atoms tagged 0 stayed where the potentials put them, and those tagged 2 moved as one body. The undoped stacks' and crystalline oxides' values were calculated beforehand in the DFT code, with the same PAW files. A threshold shift is the vacuum step of a blank, which is the same stack with a layer of HfO₂, less this stack's.", "check_against_measurements": "This method missed its check: for six elements, differences between mean shifts were 0.32 V off, where 0.25 was allowed and predicting no change gives 0.44. That supports a large change's direction, and not its size. The other quantities are unchecked. No measured shift was compared for Ba. No measured shift was compared for Pa.", "limits": "There is no silicon channel, gate metal or fixed charge, and the layer was put at the interface by hand. The potentials have no explicit long-range electrostatics. PET-MAD's energies favour large dipoles more than r²SCAN's do, so it probably exaggerates differences between layers. The slab's free faces can set its gap. The melt's height is fixed by an assumed volume for each oxide, which the added thickness mostly repeats.", "note": "This is one small glass. Its step scatters from glass to glass by 0.6 to 1.2 V, depending on the layer, so only the mean of many is a prediction. A state's shares are as the DFT code divides it among the atoms, and another division would give other shares.", "zero_of_the_shifts": "The blank only adds HfO₂ to HfO₂, which should shift nothing, yet its vacuum step lies 0.26 ± 0.05 V from that of the stack with no layer, for an unknown cause. So the zero of these shifts is unsure by about that much, and those from the blank were mostly more negative than the measured ones.", "threshold_shift_of_all_cells_V": {"mean": -0.665, "standard_error": 0.073, "cells": 128, "mean_from_the_stack_with_no_layer": -0.401}, "r2SCAN": {"vacuum_step_hafnia_less_silica_eV": -1.506, "slab_gap_eV": 2.873, "highest_filled_state_shares": {"O": 0.94, "Si": 0.04, "Hf": 0.0, "Pa": 0.0, "Ba": 0.02}, "lowest_empty_state_shares": {"O": 0.13, "Si": 0.0, "Hf": 0.01, "Pa": 0.86, "Ba": 0.0}, "threshold_shift_V": -0.497, "largest_force_left_eV_per_angstrom": 0.083, "dopants": {"Ba": {"effective_coordination_number": 6.08, "oxygen_bond_angstrom": 2.75, "share_of_its_oxygens_on_Si": 0.62, "share_of_its_oxygens_on_Hf": 0.38}, "Pa": {"effective_coordination_number": 5.78, "oxygen_bond_angstrom": 2.205, "share_of_its_oxygens_on_Si": 0.41, "share_of_its_oxygens_on_Hf": 0.5}}, "Si_O_Si_bridges": 42, "oxygens_on_one_Si": 12, "O_O_bonds": 0}, "structure_from_the_learned_potentials": {"cell_angstrom": [10.5, 10.5, 31.0], "elements": "O O Si O Si Si Si O O O O Si O O O O O O O Si O Si O Si O Si Si O O Si O Si O O O O O Si O O Si O Si Si O O Si O O O O Si Si O O O Si O Si O O O O O O O O Si O Si Si O Hf O O Hf O Hf O O Hf O Hf O O O O O Hf Hf O O Hf O O O O Hf O O Hf O O O O O O O Hf Hf O O O O Hf O Hf O Hf Hf O O Hf Hf Hf O O Hf O O Hf O Hf O O O O Hf O Hf O O O O O Pa O O O O Ba O Pa Pa Ba O O O O O O Ba O Pa O Ba", "tags": "0111000110110110100101010110110110111100010001011111101100011000100111012211111112222121122112112121121111221221212222211222112122222111221121211111111111111111111111", "positions_angstrom": [[1.367, 3.552, 9.486], [0.478, 3.346, 12.042], [6.97, 4.7, 9.974], [3.008, 1.628, 16.918], [2.68, 0.043, 7.691], [1.785, 3.06, 7.99], [7.221, 2.867, 6.375], [6.173, 10.057, 11.946], [2.344, 10.349, 11.689], [1.906, 1.447, 7.923], [8.227, 8.615, 11.503], [5.985, 5.953, 12.763], [5.672, 4.278, 9.078], [3.453, 4.05, 14.571], [7.146, 6.97, 13.297], [3.459, 10.0, 9.037], [0.862, 8.658, 14.653], [0.466, 3.497, 7.065], [2.461, 7.602, 9.016], [0.651, 8.099, 13.146], [6.526, 1.433, 5.974], [3.565, 7.812, 12.599], [8.234, 2.994, 7.727], [7.513, 9.978, 11.017], [9.153, 5.465, 6.997], [8.416, 7.944, 12.963], [6.574, 0.141, 16.245], [6.089, 9.77, 7.208], [8.282, 0.898, 11.256], [5.78, 0.554, 13.157], [8.081, 5.749, 9.315], [0.845, 10.198, 11.062], [0.485, 1.22, 10.608], [5.876, 3.805, 6.588], [8.43, 8.987, 14.194], [4.47, 6.449, 12.709], [5.931, 4.889, 14.023], [1.269, 2.646, 10.838], [10.291, 7.312, 8.31], [7.688, 7.738, 7.785], [4.943, 3.433, 7.898], [6.109, 0.086, 14.662], [8.811, 6.591, 8.118], [9.366, 3.856, 6.845], [3.839, 0.305, 6.543], [3.911, 8.325, 11.114], [5.399, 0.698, 6.94], [0.065, 3.721, 14.608], [8.609, 3.288, 12.816], [6.438, 5.414, 11.329], [1.971, 7.378, 12.582], [10.11, 2.862, 13.328], [7.75, 2.35, 11.79], [5.242, 8.067, 8.998], [7.542, 3.268, 10.489], [4.283, 6.391, 15.704], [3.756, 8.474, 9.569], [8.5, 3.417, 5.455], [6.584, 8.789, 8.375], [4.28, 1.021, 13.117], [5.322, 4.259, 16.484], [1.533, 9.385, 7.394], [3.312, 3.668, 7.688], [7.314, 9.8, 9.424], [8.118, 0.651, 16.194], [0.505, 9.265, 9.787], [5.182, 1.82, 8.13], [2.829, 1.152, 12.534], [6.546, 1.972, 12.824], [4.687, 4.922, 15.146], [1.046, 8.33, 8.573], [1.946, 1.475, 13.859], [8.455, 9.628, 24.01], [4.957, 0.564, 25.538], [8.036, 2.085, 21.426], [0.389, 7.751, 17.857], [1.336, 9.733, 21.955], [10.197, 5.439, 21.19], [8.443, 4.687, 22.02], [5.069, 0.047, 21.885], [10.454, 4.584, 18.006], [10.202, 5.496, 23.729], [1.451, 4.377, 24.014], [3.205, 0.24, 23.726], [3.203, 5.487, 23.72], [1.204, 9.716, 17.167], [10.205, 0.245, 23.718], [2.345, 7.272, 17.653], [8.096, 2.853, 19.346], [6.705, 6.963, 25.111], [1.453, 0.562, 25.539], [1.137, 6.976, 21.666], [3.063, 0.144, 21.212], [1.45, 3.004, 25.489], [6.263, 1.665, 19.624], [9.714, 3.934, 19.924], [4.95, 3.006, 25.493], [4.513, 1.808, 18.373], [3.203, 2.962, 23.532], [8.787, 3.458, 17.579], [5.935, 1.964, 21.652], [8.452, 5.816, 25.545], [5.286, 6.835, 21.471], [1.328, 4.314, 21.876], [1.773, 4.54, 16.944], [6.935, 4.454, 19.648], [10.204, 8.219, 23.532], [6.704, 8.217, 23.528], [6.67, 5.399, 21.326], [10.205, 6.966, 25.117], [4.954, 5.814, 25.534], [0.145, 8.978, 19.44], [10.205, 2.969, 23.531], [8.895, 9.951, 21.798], [3.205, 6.961, 25.107], [3.204, 8.213, 23.524], [10.206, 1.712, 25.112], [6.706, 0.244, 23.721], [6.705, 1.71, 25.116], [2.544, 3.456, 20.499], [1.402, 1.579, 21.072], [8.455, 0.562, 25.538], [1.454, 9.627, 24.01], [3.204, 1.71, 25.117], [10.255, 8.449, 21.294], [5.323, 4.023, 21.887], [8.454, 8.258, 25.484], [3.228, 7.032, 21.521], [4.953, 8.255, 25.482], [8.456, 3.004, 25.486], [4.954, 4.373, 24.014], [6.705, 5.492, 23.722], [8.454, 4.379, 24.016], [3.48, 8.716, 20.628], [3.954, 2.068, 20.926], [8.818, 7.049, 21.025], [1.456, 8.256, 25.483], [4.956, 9.627, 24.01], [3.096, 5.521, 20.187], [9.858, 1.253, 21.584], [1.456, 5.815, 25.54], [9.621, 1.192, 19.556], [6.699, 2.965, 23.535], [3.962, 3.605, 18.825], [9.374, 8.792, 16.818], [1.062, 0.864, 18.422], [3.943, 8.849, 13.7], [3.216, 0.381, 19.158], [5.358, 6.827, 18.419], [6.23, 9.294, 17.023], [7.403, 7.106, 16.31], [0.325, 1.607, 16.521], [1.92, 2.906, 15.521], [9.892, 10.195, 15.351], [7.531, 3.11, 15.387], [0.358, 6.097, 19.303], [5.79, 1.416, 16.885], [1.374, 2.957, 18.907], [0.138, 9.441, 12.312], [9.8, 6.179, 17.014], [2.754, 2.35, 11.423], [6.235, 8.835, 19.999], [9.83, 7.13, 13.018], [3.79, 5.715, 17.936], [9.828, 1.326, 13.837], [3.537, 9.074, 16.012]]}, "structure_after_r2SCAN": {"cell_angstrom": [10.5, 10.5, 31.0], "elements": "O O Si O Si Si Si O O O O Si O O O O O O O Si O Si O Si O Si Si O O Si O Si O O O O O Si O O Si O Si Si O O Si O O O O Si Si O O O Si O Si O O O O O O O O Si O Si Si O Hf O O Hf O Hf O O Hf O Hf O O O O O Hf Hf O O Hf O O O O Hf O O Hf O O O O O O O Hf Hf O O O O Hf O Hf O Hf Hf O O Hf Hf Hf O O Hf O O Hf O Hf O O O O Hf O Hf O O O O O Pa O O O O Ba O Pa Pa Ba O O O O O O Ba O Pa O Ba", "tags": "0111000110110110100101010110110110111100010001011111101100011000100111012211111112222121122112112121121111221221212222211222112122222111221121211111111111111111111111", "positions_angstrom": [[1.367, 3.552, 9.486], [0.444, 3.374, 11.999], [6.952, 4.737, 9.988], [2.984, 1.851, 16.952], [2.68, 0.043, 7.691], [1.785, 3.06, 7.99], [7.221, 2.867, 6.375], [6.17, 10.12, 11.955], [2.34, 10.403, 11.712], [1.906, 1.447, 7.923], [8.251, 8.702, 11.53], [6.0, 6.049, 12.766], [5.672, 4.278, 9.078], [3.541, 4.132, 14.622], [7.138, 7.094, 13.295], [3.459, 10.0, 9.037], [0.832, 8.764, 14.691], [0.466, 3.497, 7.065], [2.461, 7.602, 9.016], [0.646, 8.178, 13.191], [6.526, 1.433, 5.974], [3.568, 7.887, 12.623], [8.234, 2.994, 7.727], [7.504, 10.035, 11.016], [9.153, 5.465, 6.997], [8.426, 8.053, 13.002], [6.553, 0.329, 16.257], [6.089, 9.77, 7.208], [8.278, 0.954, 11.258], [5.77, 0.616, 13.168], [8.081, 5.749, 9.315], [0.854, 10.218, 11.055], [0.485, 1.23, 10.584], [5.876, 3.805, 6.588], [8.46, 9.1, 14.234], [4.479, 6.531, 12.732], [5.978, 5.016, 14.052], [1.259, 2.655, 10.825], [10.291, 7.312, 8.31], [7.688, 7.738, 7.785], [4.943, 3.433, 7.898], [6.061, 0.163, 14.691], [8.811, 6.591, 8.118], [9.366, 3.856, 6.845], [3.839, 0.305, 6.543], [3.884, 8.363, 11.118], [5.399, 0.698, 6.94], [0.092, 3.831, 14.559], [8.602, 3.364, 12.812], [6.428, 5.486, 11.33], [1.975, 7.452, 12.653], [10.101, 2.937, 13.309], [7.741, 2.399, 11.808], [5.242, 8.067, 8.998], [7.518, 3.311, 10.51], [4.264, 6.539, 15.683], [3.756, 8.474, 9.569], [8.5, 3.417, 5.455], [6.584, 8.789, 8.375], [4.279, 1.109, 13.102], [5.385, 4.496, 16.548], [1.533, 9.385, 7.394], [3.312, 3.668, 7.688], [7.314, 9.8, 9.424], [8.107, 0.793, 16.166], [0.505, 9.265, 9.787], [5.182, 1.82, 8.13], [2.816, 1.214, 12.549], [6.561, 2.024, 12.861], [4.739, 5.071, 15.173], [1.046, 8.33, 8.573], [1.95, 1.587, 13.881], [8.507, 9.901, 24.024], [5.009, 0.836, 25.551], [8.085, 2.352, 21.45], [0.395, 7.983, 17.863], [1.37, 10.03, 21.978], [10.243, 5.711, 21.206], [8.494, 4.975, 22.038], [5.108, 0.323, 21.902], [10.5, 4.809, 18.029], [10.254, 5.769, 23.743], [1.502, 4.65, 24.028], [3.257, 0.513, 23.74], [3.255, 5.76, 23.733], [1.146, 9.954, 17.095], [10.257, 0.518, 23.732], [2.324, 7.484, 17.602], [8.151, 3.116, 19.39], [6.756, 7.236, 25.125], [1.504, 0.835, 25.552], [1.176, 7.257, 21.68], [3.106, 0.424, 21.251], [1.502, 3.277, 25.502], [6.293, 1.967, 19.624], [9.781, 4.183, 19.959], [5.001, 3.278, 25.506], [4.534, 2.06, 18.37], [3.254, 3.234, 23.546], [8.833, 3.687, 17.61], [5.976, 2.24, 21.662], [8.503, 6.089, 25.558], [5.307, 7.098, 21.487], [1.391, 4.604, 21.892], [1.794, 4.723, 16.902], [7.035, 4.747, 19.686], [10.255, 8.492, 23.545], [6.755, 8.49, 23.542], [6.723, 5.69, 21.352], [10.256, 7.239, 25.13], [5.006, 6.087, 25.547], [0.278, 9.289, 19.447], [10.257, 3.242, 23.544], [8.965, 10.229, 21.818], [3.256, 7.234, 25.121], [3.256, 8.486, 23.537], [10.257, 1.985, 25.126], [6.757, 0.517, 23.734], [6.756, 1.983, 25.13], [2.575, 3.712, 20.506], [1.459, 1.856, 21.092], [8.507, 0.835, 25.552], [1.506, 9.9, 24.024], [3.256, 1.983, 25.13], [10.306, 8.734, 21.294], [5.38, 4.298, 21.898], [8.505, 8.53, 25.498], [3.257, 7.278, 21.539], [5.005, 8.528, 25.495], [8.508, 3.277, 25.5], [5.005, 4.646, 24.027], [6.756, 5.765, 23.736], [8.506, 4.652, 24.03], [3.502, 8.98, 20.675], [4.004, 2.343, 20.938], [8.889, 7.336, 21.019], [1.508, 8.529, 25.496], [5.007, 9.9, 24.024], [3.117, 5.793, 20.15], [9.92, 1.533, 21.619], [1.508, 6.088, 25.554], [9.694, 1.465, 19.585], [6.751, 3.238, 23.549], [3.949, 3.844, 18.806], [9.324, 8.985, 16.877], [1.082, 1.086, 18.436], [3.962, 8.954, 13.69], [3.25, 0.644, 19.183], [5.313, 7.079, 18.376], [6.191, 9.524, 17.098], [7.352, 7.285, 16.362], [0.341, 1.852, 16.585], [1.933, 3.077, 15.509], [9.907, 10.324, 15.396], [7.603, 3.284, 15.415], [0.378, 6.356, 19.304], [5.793, 1.636, 16.862], [1.406, 3.188, 18.921], [0.147, 9.499, 12.324], [9.842, 6.391, 17.016], [2.741, 2.395, 11.423], [6.124, 9.106, 19.933], [9.825, 7.208, 13.06], [3.774, 5.93, 17.906], [9.817, 1.425, 13.868], [3.512, 9.262, 15.995]]}, "run_times": ["melt and quench of 2 cells with the learned potential PET-MAD, 64 runs (166 atoms): 2,533 to 7,048 s each on 4 vCPUs (AMD EPYC, Intel Xeon).", "r²SCAN relaxation, 128 runs (166 atoms): 292 to 1,799 s each on 16 vCPUs (AMD EPYC, Intel Xeon).", "HSE06 single point, 4 runs (166 atoms): 450 to 884 s each on 16 vCPUs (AMD EPYC, Intel Xeon)."]}